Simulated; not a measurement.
{"material": "amorphous Y₀.₈Zr₀.₂O₀.₉₇N₀.₄₂ on GaN", "family": "amorphous insulators on GaN and silicon carbide", "design": {"channel": "GaN", "host": "Y", "guest": "Zr", "share": 0.2, "nitrogen": 0.3}, "what": "one cell of amorphous Y₀.₈Zr₀.₂O₀.₉₇N₀.₄₂", "formula": "Y33Zr8N17O40", "method": "Quenched from the melt with the learned potential PET-MAD, which also gave the vibrations, and relaxed with its cell in r²SCAN (our DFT code). The gap with vibrations is from one snapshot, so its difference from the gap at rest is noisy. A gap is at Γ. It passes over one filled level for every 20 anions, and up to as many empty ones that are spread over fewer than ten atoms. The optical permittivity is from r²SCAN in VASP.", "check_against_measurements": {"summary": "Barriers for holes were compared with 18 photoemission values from three groups, mostly of simple oxides on GaN. A change of insulator within one group's values was 0.63 eV off, against 1.03 eV for predicting no change, but among the metal oxides alone it was hardly better than predicting no change. Barriers for electrons failed the same check (1.6 eV off, no better than no change), and oxynitrides, the interface's own dipole and the other properties are unchecked.", "properties": {"barrier for holes": {"bar": "missed, with an error in a change of 0.63 eV, where 0.5 was allowed and predicting no change gives 1.03", "least_change_taken_as_resolved": "0.65 eV"}}, "failed": {"barrier for electrons": "an error in a change of 1.63 eV, against a bar of 0.50 and 1.60 for predicting no change"}}, "known_limit": "Against 12 measured cases on GaN and SiC, ten of this method's conduction edges were within about 0.8 eV, as often high as low. MgO's was about 3 eV too low, and that of an oxide of Al and Ti 1.5 eV too high. So a change in the barrier for electrons between insulators was no better than predicting none.", "caveats": ["By our own rule, a cell is partly crystallised if its cations' strongest Bragg peak is over half a perfect crystal's. Glassy ones have 0.15 to 0.4 of it, and some lie between.", "The hybrid's gaps of these glasses can miss those of real films by about 2 eV either way. Silica's is 9.9 eV against a measured 8.9 (Afanas'ev and Stesmans, 2000), and MgO's barriers on GaN are 2.3 eV for holes and 0.1 for electrons, against a measured 1.2 and 2.8 (Supardan and colleagues, 2019)."], "quench_ps": 13.8, "partly_crystallised": false, "density_g_cm3": 4.904, "optical_permittivity_zz": 4.753, "gap_ev": {"r2scan": 2.431, "hse06": 3.182, "dielectric_dependent_pbe0": 3.62, "dielectric_dependent_pbe0_with_vibrations": 3.558}, "cations": {"Y": {"anions_around": 5.848, "median_bond_angstrom": 2.307}, "Zr": {"anions_around": 5.125, "median_bond_angstrom": 2.132}}, "largest_force_left_ev_angstrom": 0.044, "structure_from_learned_potential": {"lattice_angstrom": [[11.559, 0.0, 0.0], [0.0, 11.559, 0.0], [0.0, 0.0, 11.559]], "sites_fractional": [["O", 0.274, 0.1907, 0.1916], ["N", 0.654, 0.6552, 0.625], ["O", 0.9584, 0.1139, 0.9558], ["N", 0.9984, 0.2342, 0.4674], ["Y", 0.8362, 0.589, 0.5989], ["Zr", 0.1592, 0.0263, 0.8431], ["O", 0.8637, 0.8747, 0.9635], ["Y", 0.9869, 0.0415, 0.5924], ["Y", 0.7717, 0.7506, 0.0935], ["O", 0.4675, 0.2737, 0.3541], ["O", 0.7296, 0.6631, 0.2986], ["Y", 0.7924, 0.0306, 0.8621], ["O", 0.8729, 0.8629, 0.2116], ["O", 0.1546, 0.6478, 0.4622], ["O", 0.4537, 0.1847, 0.8514], ["Y", 0.4964, 0.7553, 0.5576], ["Zr", 0.7957, 0.4988, 0.2622], ["O", 0.6174, 0.4609, 0.8549], ["Y", 0.3171, 0.3613, 0.28], ["Y", 0.6198, 0.2526, 0.2554], ["N", 0.8546, 0.6701, 0.7783], ["O", 0.2791, 0.1576, 0.4775], ["Y", 0.9672, 0.2756, 0.7804], ["N", 0.0848, 0.6201, 0.9875], ["Y", 0.6894, 0.0352, 0.5369], ["Y", 0.285, 0.2898, 0.803], ["Y", 0.5831, 0.2919, 0.9243], ["N", 0.977, 0.3878, 0.943], ["Y", 0.2735, 0.5598, 0.0656], ["O", 0.8492, 0.4163, 0.7081], ["O", 0.5001, 0.0643, 0.592], ["Zr", 0.1178, 0.5113, 0.8368], ["Zr", 0.152, 0.2642, 0.5535], ["Y", 0.7959, 0.5199, 0.8848], ["Y", 0.0793, 0.772, 0.587], ["Y", 0.2425, 0.5243, 0.5878], ["Zr", 0.999, 0.4974, 0.082], ["N", 0.8286, 0.5673, 0.0911], ["Y", 0.9909, 0.9615, 0.0962], ["N", 0.2216, 0.1624, 0.9438], ["O", 0.8418, 0.1483, 0.6723], ["Y", 0.0068, 0.7688, 0.8705], ["Y", 0.518, 0.8234, 0.9826], ["Y", 0.8584, 0.244, 0.0557], ["Y", 0.0405, 0.4152, 0.3572], ["N", 0.1251, 0.8963, 0.9713], ["O", 0.3539, 0.949, 0.3647], ["O", 0.5101, 0.81, 0.7626], ["O", 0.6185, 0.3523, 0.5839], ["O", 0.6228, 0.9064, 0.4035], ["O", 0.0258, 0.9095, 0.7285], ["N", 0.1337, 0.134, 0.6892], ["N", 0.2131, 0.3954, 0.4422], ["O", 0.75, 0.2194, 0.9049], ["N", 0.1219, 0.3823, 0.6983], ["Y", 0.538, 0.6066, 0.25], ["Y", 0.4999, 0.0107, 0.7744], ["O", 0.7141, 0.935, 0.7034], ["O", 0.8626, 0.4704, 0.4376], ["Y", 0.4641, 0.2473, 0.5323], ["O", 0.0344, 0.1206, 0.2034], ["N", 0.3112, 0.9594, 0.7803], ["N", 0.2699, 0.4554, 0.8978], ["O", 0.2725, 0.7091, 0.1937], ["Zr", 0.253, 0.8436, 0.0842], ["Zr", 0.6991, 0.7633, 0.7649], ["O", 0.7645, 0.1457, 0.1817], ["O", 0.8573, 0.9946, 0.4518], ["O", 0.4047, 0.6146, 0.6407], ["O", 0.381, 0.3675, 0.6509], ["O", 0.614, 0.9801, 0.9228], ["O", 0.1531, 0.9064, 0.2217], ["O", 0.5784, 0.772, 0.1581], ["N", 0.1464, 0.6582, 0.7306], ["O", 0.1268, 0.9407, 0.4803], ["O", 0.7151, 0.1906, 0.4246], ["Y", 0.5422, 0.4904, 0.6848], ["Y", 0.8854, 0.1421, 0.327], ["O", 0.6652, 0.7089, 0.9315], ["N", 0.9087, 0.3639, 0.2138], ["Zr", 0.4897, 0.8872, 0.2788], ["N", 0.4076, 0.939, 0.1171], ["Y", 0.8002, 0.3111, 0.5519], ["O", 0.3494, 0.7338, 0.9665], ["Y", 0.8082, 0.8199, 0.379], ["Y", 0.2429, 0.7799, 0.3655], ["Y", 0.3856, 0.1211, 0.045], ["Y", 0.3165, 0.7548, 0.7734], ["N", 0.149, 0.4292, 0.1737], ["O", 0.408, 0.4969, 0.185], ["O", 0.9108, 0.737, 0.5116], ["O", 0.3103, 0.8127, 0.5727], ["Y", 0.197, 0.0646, 0.3174], ["O", 0.6388, 0.4392, 0.2542], ["O", 0.4501, 0.7326, 0.3656], ["Y", 0.1261, 0.2485, 0.0829], ["Y", 0.287, 0.9992, 0.5825], ["O", 0.525, 0.2397, 0.0922]]}, "structure_after_r2scan": {"lattice_angstrom": [[11.717, -0.145, -0.033], [-0.145, 11.54, 0.227], [-0.033, 0.227, 11.379]], "sites_fractional": [["O", 0.2774, 0.1959, 0.1861], ["N", 0.649, 0.6591, 0.6238], ["O", 0.9604, 0.1097, 0.9388], ["N", 0.9922, 0.2432, 0.4787], ["Y", 0.829, 0.5935, 0.5982], ["Zr", 0.1626, 0.0187, 0.8365], ["O", 0.8636, 0.8734, 0.9578], ["Y", 0.9837, 0.0356, 0.5905], ["Y", 0.7698, 0.7501, 0.0936], ["O", 0.4733, 0.2805, 0.3593], ["O", 0.7319, 0.6662, 0.2962], ["Y", 0.7916, 0.0309, 0.8584], ["O", 0.8764, 0.8624, 0.2069], ["O", 0.135, 0.637, 0.453], ["O", 0.4557, 0.1859, 0.8435], ["Y", 0.4938, 0.7596, 0.5613], ["Zr", 0.7983, 0.5001, 0.2646], ["O", 0.6222, 0.4542, 0.8594], ["Y", 0.316, 0.3553, 0.2908], ["Y", 0.6209, 0.2556, 0.2549], ["N", 0.8468, 0.665, 0.7819], ["O", 0.2706, 0.1629, 0.4641], ["Y", 0.9673, 0.2642, 0.784], ["N", 0.0901, 0.6125, 0.9844], ["Y", 0.6905, 0.0352, 0.5316], ["Y", 0.2865, 0.284, 0.8009], ["Y", 0.5954, 0.2775, 0.9209], ["N", 0.983, 0.3827, 0.9484], ["Y", 0.273, 0.5574, 0.0732], ["O", 0.8558, 0.4157, 0.7121], ["O", 0.5027, 0.0669, 0.586], ["Zr", 0.1178, 0.4976, 0.8445], ["Zr", 0.1486, 0.2642, 0.5506], ["Y", 0.8023, 0.5041, 0.8849], ["Y", 0.0799, 0.7681, 0.585], ["Y", 0.2428, 0.5254, 0.5928], ["Zr", 0.999, 0.4951, 0.0874], ["N", 0.8375, 0.5726, 0.0898], ["Y", 0.9942, 0.9615, 0.0897], ["N", 0.2245, 0.1493, 0.9404], ["O", 0.8433, 0.1436, 0.6773], ["Y", 0.004, 0.7603, 0.8712], ["Y", 0.5156, 0.8271, 0.9838], ["Y", 0.8745, 0.2335, 0.0611], ["Y", 0.0553, 0.4548, 0.3663], ["N", 0.1215, 0.8871, 0.9672], ["O", 0.3505, 0.949, 0.3654], ["O", 0.5077, 0.8158, 0.7573], ["O", 0.6229, 0.3592, 0.5929], ["O", 0.6189, 0.907, 0.4031], ["O", 0.0302, 0.8981, 0.7228], ["N", 0.1332, 0.1271, 0.6838], ["N", 0.2152, 0.4034, 0.4466], ["O", 0.7664, 0.2257, 0.9055], ["N", 0.1297, 0.3771, 0.7015], ["Y", 0.5404, 0.606, 0.2597], ["Y", 0.4947, 0.0122, 0.77], ["O", 0.7201, 0.931, 0.7013], ["O", 0.8621, 0.4785, 0.4427], ["Y", 0.4739, 0.254, 0.5397], ["O", 0.0282, 0.1311, 0.1882], ["N", 0.31, 0.9552, 0.7709], ["N", 0.2513, 0.4193, 0.9289], ["O", 0.2615, 0.7062, 0.1953], ["Zr", 0.2508, 0.8401, 0.0793], ["Zr", 0.6984, 0.7609, 0.767], ["O", 0.7622, 0.1497, 0.1849], ["O", 0.8549, 0.0026, 0.4459], ["O", 0.4028, 0.617, 0.6526], ["O", 0.3861, 0.3734, 0.6518], ["O", 0.6114, 0.9909, 0.9208], ["O", 0.1532, 0.9073, 0.2155], ["O", 0.5748, 0.7753, 0.1629], ["N", 0.1474, 0.6484, 0.7301], ["O", 0.1217, 0.9438, 0.4739], ["O", 0.716, 0.1993, 0.428], ["Y", 0.5413, 0.4927, 0.6909], ["Y", 0.8905, 0.1656, 0.3269], ["O", 0.6556, 0.7173, 0.9359], ["N", 0.9033, 0.3643, 0.2224], ["Zr", 0.4861, 0.8862, 0.2798], ["N", 0.4038, 0.9374, 0.1146], ["Y", 0.8039, 0.315, 0.5556], ["O", 0.3489, 0.7316, 0.9673], ["Y", 0.8073, 0.827, 0.3758], ["Y", 0.2369, 0.7781, 0.363], ["Y", 0.3863, 0.1216, 0.045], ["Y", 0.3136, 0.7534, 0.7719], ["N", 0.147, 0.4358, 0.1866], ["O", 0.4061, 0.4993, 0.1975], ["O", 0.9081, 0.7442, 0.5128], ["O", 0.2966, 0.8058, 0.5667], ["Y", 0.1928, 0.0647, 0.3077], ["O", 0.6417, 0.4426, 0.2531], ["O", 0.4438, 0.7308, 0.368], ["Y", 0.1463, 0.2677, 0.0641], ["Y", 0.2845, 0.998, 0.5691], ["O", 0.5288, 0.2355, 0.0905]]}, "run_times": ["r²SCAN and HSE06 on the channel's crystal in our DFT code (4 atoms): 11 s on 16 vCPUs (Intel Xeon).", "melt, quench and vibrations of the glass with PET-MAD, 6 runs (98 atoms): 1,436 to 1,898 s each on 4 vCPUs (AMD EPYC).", "r²SCAN relaxation of the glass in our DFT code, 6 runs (98 atoms): 156 to 462 s each on 16 vCPUs (AMD EPYC, Intel Xeon).", "levels of the glass in our DFT code, once with HSE06 and twice with dielectric-dependent PBE0, 6 runs (98 atoms): 207 to 1,014 s each on 16 vCPUs (AMD EPYC).", "melt and quench of the insulator on the channel with PET-MAD, 10 runs (283 atoms): 673 to 2,018 s each on 16 vCPUs (AMD EPYC, Intel Xeon).", "r²SCAN relaxation of the stack in our DFT code, 10 runs (373 atoms): 338 to 889 s each on 16 vCPUs (AMD EPYC, Intel Xeon)."]}